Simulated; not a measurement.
{"formula": "Mg2Ag3", "space_group": "I4/mmm", "property": "electric field gradients and quadrupole couplings", "method": {"name": "r²SCAN", "program": "dft", "known_error": "In our tests on 74 crystals, 83 quadrupole couplings of various elements lay typically 10% from the measured ones, and within 25% four times in five, though small ones can be far off."}, "notes": ["The gradients are for atoms at rest. Vzz is the tensor's principal value of largest size. A coupling is the size of eQVzz/h, for the isotope's tabulated quadrupole moment Q (Stone, IAEA, INDC(NDS)-0833, 2021). A site's number counts its element's sites in the structure's order."], "caution": "Some of these results are doubtful; see the notes after them.", "values": {"sites": {"Mg": {"Vzz_1e21_V_per_m2": 0.17, "asymmetry": 0.0, "Vzz_axis": "along c (towards a neighbouring Ag)", "isotope": "25Mg", "quadrupole_coupling_size_MHz": 0.827, "highest_NQR_line_MHz": 0.248}, "Ag1": {"Vzz_1e21_V_per_m2": -2.77, "asymmetry": 0.0}, "Ag2": {"Vzz_1e21_V_per_m2": -1.38, "asymmetry": 0.0}}}, "structure": {"cell": {"a": 3.367, "c": 15.712}, "sites": [["Mg", "4e", 0, 0, 0.3972], ["Ag", "2a", 0, 0, 0], ["Ag", "4e", 0, 0, 0.1999]], "relaxed_in": "r²SCAN", "starting_structure": "a calculated one from the Alexandria database"}, "ground_state": {"method": "r²SCAN", "program": "dft", "energy_above_hull_meV_per_atom": 11, "magnetic_order": "none"}, "notes_on_the_results": {"notes": ["At Mg, a coarser mesh of k-points changes the gradient by 12%.", "At Ag1 and Ag2, a coarser mesh of k-points may change the gradient by up to a quarter, or by 0.04 × 10²¹ V/m² where it is small."]}, "run_times": {"this_property": ["r²SCAN single point with electric field gradients, 2 runs (5 atoms): 21 s (2,048 k-points) and 30 s (4,608 k-points) on 4 vCPUs (AMD EPYC)."]}}